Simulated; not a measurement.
{"formula": "CaHfBr6", "space_group": "P-31m", "property": "effective masses", "method": {"name": "r²SCAN+rVV10 without spin–orbit coupling or phonons, as the bare bands' conductivity masses, averaged over each edge's carriers at 300 K", "program": "The DFT code and BoltzTraP2 26.3.1", "known_error": "In our tests against HSE06 with spin–orbit coupling, r²SCAN's mean masses were 8% off for the electrons of 12 semiconductors and 13% off for the holes of nine, which were mostly too light."}, "notes": ["A carrier's mass is the harmonic mean over directions.", "The distance to the next band is the least at one k-point, among the states within 0.1 eV of the edge.", "Coordinates of k are in the reciprocal axes of the conventional cell.", "The remaining notes are on the crystal's structure and ground state.", "The gap of a halide in r²SCAN+rVV10 is typically 25 to 35% too narrow, by our tests."], "caution": "Some of these results are doubtful; see the notes after them.", "values": {"electron_mass_mₑ": 1.6, "electron_masses_by_direction_mₑ": {"in the ab plane": 15, "along c": 0.59}, "electron_density_of_states_mass_mₑ": 5.0, "effective_density_of_conduction_states_at_300_K_per_cm3": 2.8e+20, "conduction_bottom_at": "near k = (0.33, 0.33, 0.01)", "distance_to_the_next_conduction_band_eV": 0.52, "hole_mass_mₑ": 2.5, "hole_masses_by_direction_mₑ": {"in the ab plane": 1.9, "along c": 6.2}, "hole_density_of_states_mass_mₑ": 3.9, "effective_density_of_valence_states_at_300_K_per_cm3": 1.9e+20, "valence_top_at": "near k = (0.33, 0.33, 0.01)", "distance_to_the_next_valence_band_eV": 0.31}, "structure": {"cell": {"a": 6.662, "c": 7.069}, "sites": [["Ca", "1a", 0, 0, 0], ["Hf", "1b", 0, 0, 0.5], ["Br", "6k", 0.3165, 0, 0.2803]], "relaxed_in": "r²SCAN+rVV10", "starting_structure": "a calculated one, made by putting other elements into a structure from the Materials Project or the Crystallography Open Database and relaxing it with the learned potential PET-OMat"}, "ground_state": {"method": "r²SCAN+rVV10", "program": "dft", "energy_above_hull_meV_per_atom": 43, "magnetic_order": "none"}, "notes_on_the_results": {"notes": ["With spin–orbit coupling the valence top is at Γ, so the holes' masses may differ from these."]}, "run_times": {"this_property": ["r²SCAN+rVV10 single point with band energies, 2 runs (8 atoms, 4×4×4 k-mesh): 9 s (bands at 2 k-points) and 11 s (bands at 40 k-points) on 4 vCPUs (Intel Xeon).", "r²SCAN+rVV10 single point with band energies, 4 runs (8 atoms, 4×4×4 k-mesh): from 10 s (bands at 320 k-points) to 12 s (bands at 217 k-points) on 16 vCPUs (Intel Xeon), summing to 44 s.", "BoltzTraP2, band interpolation and Boltzmann transport (8 atoms, 5 bands, 478 irreducible k-points): 5 s on 4 vCPUs (Intel Xeon).", "Together these used 13 vCPU-minutes."]}}